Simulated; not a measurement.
{"formula": "La2Co5Ga4", "space_group": "Fmmm", "property": "relaxed structure and formation energy", "method": {"name": "r²SCAN", "program": "dft", "known_error": "On magnetic metals in our tests, it missed measured formation enthalpies by 0.08 eV per atom and volumes by 2% on average. Its competing phases and elements may have used any of our builds. Put on one zero, their energies agreed within 0.13 meV per atom in nine of ten, but about one magnetic run in fifty ended in another state."}, "notes": ["A learned potential took the relaxation's first steps, and DFT finished it. No distortion of lower symmetry was looked for, except any that an order of spins or orbitals brings, so the crystal may be unstable against one.", "The hull is built from a list of measured and predicted phases of these elements, in the same method. Most of those were relaxed by a learned potential and then loosely by DFT, which in a few left the potential's cell as it was.", "In our tests the cohesive energies of 22 transition metals missed by 0.4 eV per atom on average, and a compound carries its elements' errors in proportion.", "The states at the Fermi level are averaged over about 0.1 eV.", "A label such as Co1 counts that element's sites, in the structure's order.", "The formation energy is relative to double hcp La, ferromagnetic fcc Co (lower in r²SCAN than its usual form) and α-Ga.", "Our list of phases has no other structure of this formula, so none was compared.", "r²SCAN puts the magnetic metals Cr, Fe and Co too low in energy beside many of their compounds, so one that has been made can seem unstable, most of all where that element is among its competing phases. In our tests, the formation energies of CoSb, Co₂P, Zr₂Co, HfCo₂, FeGe, FeSi and Cr₃Si lay about 0.1 to 0.2 eV per atom above measured ones, but those of Pt's alloys with Cr or Fe (CrPt₃, FePt, FePt₃ and Fe₃Pt) lay about as far below.", "r²SCAN can give a metal moments that are too large, or that the real one lacks, and can choose the wrong order."], "structure": {"cell": {"a": 5.493, "b": 9.692, "c": 14.199}, "sites": [["La", "8i", 0, 0, 0.3688], ["Co", "4a", 0, 0, 0], ["Co", "8e", 0.25, 0.25, 0], ["Co", "8f", 0.25, 0.25, 0.25], ["Ga", "16m", 0, 0.1583, 0.1283]], "relaxed_in": "r²SCAN", "before_relaxation": {"source": "a guess, made by putting other elements into a known structure and scaling its cell", "space_group": "Fmmm", "cell": {"a": 5.468, "b": 9.119, "c": 13.981}, "sites": [["La", "8i", 0, 0, 0.374], ["Co", "4a", 0, 0, 0], ["Co", "8e", 0.25, 0.25, 0], ["Co", "8f", 0.25, 0.25, 0.25], ["Ga", "16m", 0, 0.1585, 0.1299]]}}, "values": {"formation_energy_eV_per_atom": -0.26, "energy_above_hull_meV_per_atom": 187, "cohesive_energy_eV_per_atom": 4.16, "band_gap_eV": 0.0, "states_at_fermi_level_per_eV_per_atom": 0.34, "unenhanced_sommerfeld_coefficient_mJ_per_K2_per_mol_of_atoms": 0.81, "density_g_per_cm3": 7.48, "volume_Å3_per_atom": 17.18, "magnetic_order": "ferrimagnetic", "kind_of_order_is_decided_in_this_method": true, "net_moment_μB_per_formula_unit": 3.64, "dimensions_of_bonding": 3, "is_polar": false, "nearest_neighbours_Å": {"Co–Ga": 2.38, "La–Ga": 3.15}, "neighbours": {"La": "8 Ga (4 at 3.15, 2 at 3.31 and 2 at 3.74 Å), 10 Co (4 at 3.26, 2 at 3.32 and 4 at 3.35 Å) and 1 La at 3.72 Å", "Co1": "4 Ga at 2.38 Å, 4 Co at 2.79 Å and 4 La at 3.32 Å [distorted icosahedron]", "Co2": "4 Ga at 2.45 Å, 4 Co (2 at 2.75 and 2 at 2.79 Å) and 4 La at 3.35 Å", "Co3": "4 Ga at 2.38 Å, 2 Co at 2.75 Å and 4 La at 3.26 Å", "Ga": "5 Co (3 at 2.38 and 2 at 2.45 Å), 3 Ga (1 at 3.07 and 2 at 3.27 Å) and 4 La (2 at 3.15, 1 at 3.31 and 1 at 3.74 Å) [1 more Ga at 3.64 Å]"}, "lowest_mixture_of_other_formulas": [{"formula": "LaGa2", "space_group": "P6/mmm", "share_of_atoms": 0.545, "formation_energy_eV_per_atom": -0.819, "structure_is_from": "the Materials Project"}, {"formula": "Co", "share_of_atoms": 0.455}], "energy_above_that_mixture_meV_per_atom": 187}, "run_times": {"relaxation_and_ground_state": ["The learned potential PET-OMat, first guess at the structure, which DFT may not use (11 atoms): 12 s on 4 vCPUs (AMD EPYC).", "r²SCAN single point, 8 runs (11 atoms): from 16 s (192 k-points, light settings) to 54 s (192 k-points, spin-polarised, light settings) on 4 vCPUs (AMD EPYC), summing to 4.2 min.", "r²SCAN single point, 15 runs (spin-polarised): from 12 s (11 atoms, 192 k-points, light settings) to 65 s (22 atoms, 240 k-points) on 16 vCPUs (AMD EPYC), summing to 8.5 min.", "r²SCAN relaxation, 5 runs (spin-polarised): from 24 s (11 atoms, 245 k-points, 6 steps) to 95 s (22 atoms, 120 k-points, 6 steps) on 16 vCPUs (AMD EPYC), summing to 4.4 min.", "r²SCAN single point with band energies (11 atoms, 480 k-points, bands at 195 k-points, spin-polarised): 33 s on 16 vCPUs (AMD EPYC).", "Together these used 3.9 vCPU-hours."]}}